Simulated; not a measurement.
{"formula": "TlRhO2", "space_group": "P2_1/m", "property": "effective masses", "method": {"name": "r²SCAN+rVV10 without spin–orbit coupling or phonons, as the bare bands' conductivity masses, averaged over each edge's carriers at 300 K", "program": "The DFT code and BoltzTraP2 26.3.1"}, "notes": ["The layers lie in the ab plane.", "By the lengths of its bonds it only just counts as layered, so the mass within its layers needn't be that of separate sheets.", "A carrier's mass is the harmonic mean over directions.", "The distance to the next band is the least at one k-point, among the states within 0.1 eV of the edge.", "Spin–orbit coupling on its heavy atoms can change the masses markedly.", "Coordinates of k are in the reciprocal axes of the conventional cell."], "caution": "Some of these results are doubtful; see the notes after them.", "values": {"electron_mass_mₑ": 0.35, "electron_masses_by_direction_mₑ": {"along b": 0.18, "along a": 0.43, "along c": 1.9}, "electron_mass_within_layers_mₑ": 0.25, "electron_density_of_states_mass_mₑ": 0.88, "effective_density_of_conduction_states_at_300_K_per_cm3": 2.1e+19, "conduction_bottom_at": "zone-boundary point k = (0.5, 0.5, −0.5)", "distance_to_the_next_conduction_band_eV": 0.0, "hole_mass_mₑ": 5.9, "hole_masses_by_direction_mₑ": {"at 26° from [101]": 4.5, "along b": 5.0, "at 9° from [10−1]": 12}, "hole_mass_within_layers_mₑ": 5.1, "hole_density_of_states_mass_mₑ": 12, "effective_density_of_valence_states_at_300_K_per_cm3": 1.1e+21, "valence_top_at": "near k = (0.3, 0, 0.1)", "distance_to_the_next_valence_band_eV": 0.21}, "structure": {"cell": {"a": 5.319, "b": 3.158, "c": 7.104, "beta": 90.9}, "sites": [["Tl", "2e", 0.2467, 0.25, 0.3989], ["Rh", "2e", 0.2469, 0.25, 0.9901], ["O", "2e", 0.5903, 0.25, 0.8614], ["O", "2e", 0.9227, 0.25, 0.1435]], "relaxed_in": "r²SCAN+rVV10", "starting_structure": "a calculated one from the Alexandria database"}, "ground_state": {"method": "r²SCAN+rVV10", "program": "dft", "energy_above_hull_meV_per_atom": 15, "magnetic_order": "none"}, "notes_on_the_results": {"notes": ["Two bands meet at the conduction bottom, to within 5 meV.", "HSE06 puts the valence top near k = (0, 0.17, 0.5), so the holes' masses may differ from these.", "The gap of these bands, 0.16 eV, is well under HSE06's with spin–orbit coupling, 0.89, but HSE06 can overstate the gaps of such compounds, so either may be the nearer.", "The remaining notes are on the crystal's structure and ground state.", "The crystal's relaxation began in space group P2_1 with 8 atoms in the primitive cell, and ended within 0.03 Å of the higher symmetry of space group P2_1/m.", "In r²SCAN+rVV10, a gap as narrow as this crystal's is often half the real one, or less."], "on_the_method": {"known_error": "We have no test on bands as narrow as its holes', whose masses depend strongly on the functional, and whose real carriers often hop as small polarons."}}, "run_times": {"this_property": ["r²SCAN+rVV10 single point with band energies, 5 runs (8 atoms, 180 k-points): from 5 s to 9 s (both of those: bands at 320 k-points) on 16 vCPUs, summing to 39 s.", "r²SCAN+rVV10 single point with band energies (8 atoms, 180 k-points, bands at 1 k-point): 11 s on 4 vCPUs (Intel Xeon).", "BoltzTraP2, band interpolation and Boltzmann transport (8 atoms, 6 bands, 633 irreducible k-points): 8 s on 4 vCPUs (AMD EPYC).", "Together these used 12 vCPU-minutes."]}}